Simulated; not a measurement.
{"formula": "Ga4SnS7", "space_group": "Pc", "property": "an insulator's band gap by Slater's half-occupation idea, a semilocal stand-in for GW", "method": {"name": "the DFT-1/2 method, starting from the crystal as relaxed in r²SCAN", "program": "VASP 6.6.1; Quantum ESPRESSO 7.5 for the free atoms' tabulated potentials", "run_in": "PBEsol-1/2", "in_general": "Ferreira, Marques and Teles's method (2008) adds to PBEsol the change in an atom's potential on losing half an electron, cut off to give the widest gap. It is self-consistent, without spin–orbit coupling. Against Tran and Blaha's measured gaps (2017), ours average 0.3 eV too wide for 32 semiconductors (at worst 1.0), and too narrow for five wide-gap oxides (0.5), seven wide-gap halides (1.0), and copper(I) oxide and halides (0.9). Quantum ESPRESSO's atomic code gives that change in the potential, and VASP the levels. Our own scripts trim the change, add it to the PAW data, choose the shells and radii, and find the band edges.", "caveats": ["Its base functional and its rule for d shells were kept here partly because the alternatives overshot measured gaps further, and this crystal may have been among those compared."]}, "caution": "Some of these results are doubtful; see the notes after them.", "structure": {"cell": {"a": 7.31, "b": 6.42, "c": 12.515, "beta": 106.36}, "sites": [["Ga", "2a", 0, 0.0605, 0], ["Ga", "2a", 0.2491, 0.4251, 0.508], ["Ga", "2a", 0.3703, 0.2469, 0.2424], ["Ga", "2a", 0.5044, 0.0726, 0.0022], ["Sn", "2a", 0.8489, 0.3677, 0.1984], ["S", "2a", 0.0916, 0.0642, 0.1915], ["S", "2a", 0.2163, 0.2435, 0.9294], ["S", "2a", 0.3629, 0.4198, 0.6924], ["S", "2a", 0.4771, 0.2628, 0.4367], ["S", "2a", 0.6029, 0.0608, 0.1935], ["S", "2a", 0.7325, 0.2586, 0.9565], ["S", "2a", 0.9626, 0.2702, 0.4358]], "relaxed_in": "r²SCAN", "starting_structure": "a measured one from the Crystallography Open Database"}, "values": {"band_gap_in_PBEsol-1/2_in_eV": 3.22, "excess_of_the_least_direct_gap_over_the_band_gap_in_PBEsol-1/2_in_eV": 0.16}, "notes_on_the_results": {"notes": ["Band gap in PBEsol-1/2, by VASP, on the structure that r²SCAN gave: 3.22 eV, indirect, from a point near k = (0.39, 0, −0.6) to Γ. The least direct gap is 3.38 eV, at Γ. Here k is in the reciprocal axes of the conventional cell.", "In plain PBEsol, the valence top's projection on the atoms' orbitals is 70% S p and 18% Sn s. Sn 5s held at least a quarter of the top at a later stage, once another shell had been corrected. Half an electron was taken from each of S 3p and Sn 5s.", "The radii were scanned on a coarser k-mesh, where plain PBEsol gives a gap of 2.20 eV. Each shell was scanned with the other kept shells corrected. With S 3p's potential cut off at 1.47, 1.72 and 2.02 Å, the gap is 3.01, 3.22 and 3.10 eV, against 2.37 without it, so 1.76 Å was taken, at the peak of a curve through those. With Sn 5s's potential cut off at 1.50, 1.76 and 2.06 Å, the gap is 3.20, 3.23 and 3.20 eV, against 2.82 without it, so 1.78 Å was taken, at the peak of a curve through those.", "With the correction, the projection is 75% S p and 14% Sn s at the valence top, and 44% Ga s, 22% S p and 18% S s at the conduction bottom. The tin and lead chalcogenides that we tested have such a top too, and their gaps came out too wide by about 0.6 eV or more, partly for want of spin–orbit coupling.", "Band gap in r²SCAN itself, by our DFT code in the ground state: 2.70 eV, indirect, from the zone-boundary point k = (0.5, 0, 0) to Γ."], "on_the_method": {"caveats": ["With the correction, the projection is 75% S p and 14% Sn s at the valence top, and 44% Ga s, 22% S p and 18% S s at the conduction bottom. The tin and lead chalcogenides that we tested have such a top too, and their gaps came out too wide by about 0.6 eV or more, partly for want of spin–orbit coupling."]}}, "run_times": {"this_calculation": ["VASP, PBEsol-1/2 ground state and band-edge search, with the coarser runs that choose the correction (24 atoms, 24 k-points): 20 min on 16 vCPUs (AMD EPYC)."]}}